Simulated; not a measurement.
{"formula": "YGaF6", "space_group": "Fm-3m", "property": "large polarons", "method": {"name": "r²SCAN, by Fröhlich's model and Feynman's solution of it, from the band masses, the Born charges and the vibrations at Γ", "program": "dft", "known_error": "In our tests on six simple semiconductors and halides, the electrons' coupling lay within 20% of the value that follows from measurements in five (listed by Devreese, arXiv:cond-mat/0004497) and was half of it in CuCl (whose measured phonon we took from memory), and holes, edges of d or f bands and compounds of Pb, Bi or Po weren't tested."}, "notes": ["Masses are in electron masses, at the polar phonons' energy from each band edge, and α is the Fröhlich coupling. The model leaves out short-range forces, which can trap a carrier whatever its α.", "The remaining notes are on the crystal's structure and ground state.", "The gap of a halide in r²SCAN is typically 25 to 35% too narrow, by our tests."], "caution": "Some of these results are doubtful; see the notes after them.", "structure": {"cell": {"a": 8.111}, "sites": [["Y", "4a", 0, 0, 0], ["Ga", "4b", 0.5, 0.5, 0.5], ["F", "24e", 0.2675, 0, 0]], "relaxed_in": "r²SCAN", "starting_structure": "a calculated one from the Alexandria database"}, "values": {"electron_frohlich_coupling": null, "electron_polaron_binding_meV": null, "electron_polaron_mass_m_e": null, "hole_frohlich_coupling": null, "hole_polaron_binding_meV": null, "hole_polaron_mass_m_e": null, "mean_longitudinal_polar_phonon_meV": null}, "ground_state": {"method": "r²SCAN", "program": "dft", "energy_above_hull_meV_per_atom": 43, "magnetic_order": "none"}, "notes_on_the_results": {"notes": ["A vibration at Γ is imaginary, at 31i cm⁻¹, so the crystal would distort. That vibration's kinetic energy is 100% F.", "ε∞ is 1.97. What follows is for the undistorted crystal, and leaves out any vibration that stays imaginary with the long wave's own field. By the others, 1/ε∞ − 1/ε₀, as a mean over directions, is 0.332. The longitudinal polar modes that screen most lie between 33 and 79 meV. Of all this, only ε∞ counts as a value.", "Electrons, at Γ: the conductivity mass is 0.61, and α uses ⟨√m⟩² = 0.61. Summed over the polar modes, α is 4.25, and with a mean phonon of 53 meV the length √(ħ/2mω) is 10.8 Å. The polaron is bound by 240 meV, and its mass is 1.7. None of these numbers for the electrons counts as a value, since the crystal would distort.", "Holes, at Γ: the conductivity mass is 4.3, and α uses ⟨√m⟩² = 5.6, over 3 bands. Summed over the polar modes, α is 12.83, and with a mean phonon of 53 meV the length √(ħ/2mω) is 3.6 Å. The polaron is bound by 1080 meV, and its mass is 2800. With the band's anisotropy, the coupling is taken to add to the polaron's mass as α = 14.40 would in a round band. The bands' mixing, which is left out, would make the polaron heavier. By direction and band, the masses run from about 2.6 to 68 or more, so one mass stands for them only roughly. The polaron's binding and mass are unsure, since so strongly coupled a carrier may well trap itself and hop, which a large polaron's model doesn't describe. None of these numbers for the holes counts as a value, since the crystal would distort."]}, "run_times": {"this_property": ["r²SCAN DFPT Γ-point phonons, permittivity and Born charges with their ground state (8 atoms, 4×4×4 k-mesh, further k-points of its own for the field's response): 34 s on 4 vCPUs (Intel Xeon).", "r²SCAN single point with band energies (8 atoms, 4×4×4 k-mesh, bands at 49 k-points): 6 s on 4 vCPUs (Intel Xeon).", "Together these used 2.7 vCPU-minutes."]}}